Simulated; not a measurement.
{"fragment": "Al(CH3CH(CH2)CH3)2I", "formula": "AlC8H18I", "abbreviations": {"CH3CH(CH2)CH3": "isobutyl, C4H9"}, "face": "γ-TiAl(110)", "about": "Part of a network of reactions for the thermal atomic layer deposition of TiAl on itself. The slab was cut from the crystal at rev-vdW-DF2's lattice (a = 2.808, c = 4.064 Å), and is 8.4 Å thick, with its lowest 57% of atoms held and Al outermost. Its indices are those of the usual four-atom cell, whose a is √2 times that one. In rev-vdW-DF2 it had the lowest surface energy, by only 1 to 3%, of 8 endings of 5 low-index faces that aren't polar, each in its smallest cell, at chemical potentials midway between those of the film's equilibria with its two neighbouring solids. In rev-vdW-DF2's tests of this slab with Cl, CO and an adatom, a finer k-mesh than the energies' moved an energy of adsorption by up to 0.02 eV (1.3%), a wider cell (where the site was the same) by 0.02 eV (1.4%), and more held layers by 0.09 eV (6.0%), where the percentages are of those energies' mean size. The film is taken to be this form of the crystal, though it may grow in another, or be amorphous. The clean slab has no moment in rev-vdW-DF2, but r²SCAN+rVV10 has a magnetic state that is 5 meV an atom lower, which isn't used.", "method": "Plane-wave PAW DFT. rev-vdW-DF2 made the structures and vibrations, from starts that learned potentials proposed, and r²SCAN+rVV10, optB88-vdW and RPBE are single points on those structures. optB88-vdW is close kin to rev-vdW-DF2, so their agreement shows little, and RPBE has no dispersion, so it binds large fragments too weakly. A star marks what is adsorbed. Each fragment is alone in its cell on a clean face, where a film that grows is crowded and rough. Energies are electronic, with no zero-point energy unless they say so. The slab is Al64Ti48, with its lowest 64 atoms held, in a cell of 1.83 nm² by 27.5 Å, with a dipole correction. Its k-mesh is 2×2 shifted for structures and 2×2 shifted for energies, which are extrapolated from a Gaussian smearing of 0.2 eV. Each energy had a search for lower electronic states. rev-vdW-DF2's also tested for a magnet, and the other methods have spin only where it found one. Free molecules and solids were relaxed in rev-vdW-DF2 too, in cells and meshes of their own, and each method has one cutoff for them and the slab. Atoms count as bonded within 1.22 times the sum of their covalent radii plus 0.1 Å, and hollows of different stacking aren't told apart. Wavenumbers are with the slab held still, so by the reduced mass the stretch of a bond to one of its atoms is too low, by up to about half where that atom is much the lighter.", "search": "The learned potential PET-MAD relaxed 112 starts, which were made by docking it at random sites. It then tried 96 changes to the lowest. Another learned potential relaxed 144 more starts. DFT relaxed 4 of the proposed structures.", "known_errors": ["Against 9 binding energies of H, O and small molecules on Ru, Rh and Ir, derived from measurements, the mean absolute error was 0.33 eV (29% of the mean size) in rev-vdW-DF2, 0.49 (43%) in r²SCAN+rVV10, 0.33 (29%) in optB88-vdW and 0.29 (25%) in RPBE. In rev-vdW-DF2, all of them were too strong. RPBE's error is mostly that of NH₃ and two alkanes, which it binds too weakly or not at all. In rev-vdW-DF2, 7 differences between them of over 0.2 eV (0.61 on average) were 25% off, and 100% had the right sign. So rev-vdW-DF2 missed our pass mark (0.2 eV and 25%, with differences under 50% off and 85% right in sign). Trends between faces are barely tested. No measured case had a halogen, a precursor or a large ligand, or was on Mo or a compound.", "In all 26 whole reactions that were checked against tabulated enthalpies (of metal halides, carbonyls and RuO₄), all four methods put the way from the gaseous precursor to the film too far uphill, by a mean 1.6 to 1.9 eV a molecule (47% to 57% of the mean size). Their spread doesn't show this error, and how it's shared among the steps is unknown.", "A random 75 early fragments were searched again, about three times as hard and from another seed. In rev-vdW-DF2 that found a state over 0.1 eV lower (3% of a mean formation energy) in 6 of them, by at most 0.8 eV. The larger ones among them had had about 50 to 65 starts on PET-MAD, where later ones have 112."], "first_starts_that_became_something_else_on_PET-MAD": {"Al(CH3CH(CH2)CH3)2* + I*": 40, "Al(CH3CH(CH2)CH3)* + CH3CH(CH2)CH3* + I*": 12, "Al(CH3CH(CH2)CH3)I* + CH3CH(CH2)CH3*": 8}, "adsorption_energy_eV": {"reaction": "Al(CH3CH(CH2)CH3)2I(g) → Al(CH3CH(CH2)CH3)2I*", "rev-vdW-DF2": -1.55, "r²SCAN+rVV10": -1.68, "optB88-vdW": -1.58, "RPBE": -0.07, "range": "1.61 eV, 132% of their mean size (0.13 eV without RPBE)", "signs": "agree"}, "formation_energy_eV": {"reaction": "Al(solid) + 8 CH4(g) + HI(g) → Al(CH3CH(CH2)CH3)2I* + 7.5 H2(g)", "rev-vdW-DF2": 2.56, "r²SCAN+rVV10": 3.03, "optB88-vdW": 2.3, "RPBE": 5.27, "range": "2.97 eV, 90% of their mean size (0.73 eV without RPBE)", "signs": "agree"}, "desorption": {"about": "Whole, by detailed balance with an ideal gas, assuming that every collision sticks with no barrier, on 15 sites a nm². It may react sooner. The adsorbate's atoms vibrate harmonically on a rigid slab, with imaginary modes and those under 50 cm⁻¹ raised to that, which understates the entropy of what is loosely bound.", "°C": [200, 300, 400], "rev-vdW-DF2_zero_point_change_on_adsorbing_eV": -0.01, "free_energy_of_adsorption_at_10_Pa_eV": {"rev-vdW-DF2": [-0.05, 0.25, 0.55], "r²SCAN+rVV10": [-0.18, 0.12, 0.42], "optB88-vdW": [-0.09, 0.21, 0.52]}, "log10_rate_constant_per_s": {"rev-vdW-DF2": [3.1, 5.9, 7.8], "r²SCAN+rVV10": [1.8, 4.7, 6.8], "optB88-vdW": [2.7, 5.5, 7.5], "range": [1.3, 1.2, 1.0]}, "unbound_at_this_structure_or_too_weakly_bound_for_a_rate_in": ["RPBE"]}, "in_rev-vdW-DF2": {"bonded": "Al to 3 Al and 1 Ti; C to 1 Al; I to 1 Al", "bonds_to_the_slab_Å": {"Al1–Al(s)": [2.63, 2.98, 3.03], "Al1–Ti(s)": [2.88], "C2–Al(s)": [2.26], "I28–Al(s)": [2.76]}, "own_bonds_Å": {"Al1–C2": 2.24, "C2–C5": 1.55, "C5–C7": 1.53, "C5–C11": 1.53, "Al1–C15": 2.01, "C15–C18": 1.53, "C18–C20": 1.53, "C18–C24": 1.53, "Al1–I28": 2.89}, "bader_charge_e": -0.97, "bader_charges_e": {"Al1": 1.35, "C2": -0.83, "C5": 0.09, "C7": 0.03, "C11": 0.01, "C15": -0.63, "C18": 0.07, "C20": 0.02, "C24": 0.01, "I28": -0.72}, "work_function_eV": {"clean": 4.27, "with_it": 4.26}, "d_band_centre_of_the_bonded_atoms_when_clean_eV": 1.13, "largest_move_of_a_slab_atom_Å": 0.19, "wavenumbers_cm-1": "24 33 50 58 63 75 78 85 97 103 110 133 143 184 201 234 240 250 257 272 296 343 376 382 394 413 493 575 607 632 801 807 889 903 922 930 940 942 999 1003 1051 1059 1144 1148 1152 1171 1190 1209 1291 1300 1307 1311 1340 1345 1358 1362 1367 1380 1415 1429 1432 1435 1441 1446 1447 1451 2782 2808 2857 2897 2902 2907 2918 2920 2925 2926 2959 2967 2982 2987 2987 2988 2993 3002", "structure_Å": "Al1 0.00 0.00 1.66; C2 1.90 0.90 2.43; H3 2.81 1.39 2.01; H4 1.32 1.78 2.76; C5 2.42 0.12 3.66; H6 1.58 -0.41 4.13; C7 2.98 1.11 4.70; H8 3.33 0.58 5.59; H9 3.83 1.67 4.28; H10 2.21 1.83 5.01; C11 3.48 -0.91 3.28; H12 3.10 -1.64 2.55; H13 4.37 -0.41 2.84; H14 3.82 -1.47 4.16; C15 -1.13 0.93 3.04; H16 -0.81 1.98 2.96; H17 -0.76 0.59 4.03; C18 -2.66 0.89 3.02; H19 -2.98 1.13 1.98; C20 -3.26 1.98 3.91; H21 -4.36 1.98 3.85; H22 -2.98 1.82 4.97; H23 -2.90 2.98 3.62; C24 -3.22 -0.48 3.39; H25 -2.86 -1.28 2.71; H26 -4.32 -0.49 3.34; H27 -2.91 -0.77 4.40; I28 0.04 -2.63 2.87; Ti(s) -0.34 -0.09 -1.20; Al(s) -0.30 2.43 -0.04; Al(s) -0.43 -2.60 0.15; Al(s) 2.04 0.75 0.18"}, "doubts": ["Some of these results are doubtful; see the notes after them."], "notes_on_the_results": {"doubts": ["In DFT 2 of its 4 starts didn't stay whole, and the lowest of those became Al(CH3CH(CH2)CH3)I* + CH3CH(CH2)CH3*, so this minimum may be a high and short-lived one, whose energy is no guide to how strongly the face binds it."]}, "run_times": ["a search for a fragment's poses with the learned potential PET-MAD (140 atoms): 2,451 s on 16 vCPUs (Intel Xeon).", "relaxations with a learned potential, and not DFT (140 atoms): 46 s on one shared H100.", "rev-vdW-DF2 relaxation of a slab, 5 runs (112 to 140 atoms): 58 to 1,642 s each on 16 vCPUs (AMD EPYC, Intel Xeon).", "rev-vdW-DF2 single point on a slab, with a search for lower electronic states, 3 runs (112 to 140 atoms): 32 to 544 s each on 16 vCPUs (AMD EPYC).", "r²SCAN+rVV10 single point on a slab, with a search for lower electronic states, 2 runs (112 to 140 atoms): 96 to 144 s each on 16 vCPUs (AMD EPYC).", "optB88-vdW single point on a slab, with a search for lower electronic states, 2 runs (112 to 140 atoms): 49 to 53 s each on 16 vCPUs (AMD EPYC).", "RPBE single point on a slab, with a search for lower electronic states, 2 runs (112 to 140 atoms): 35 to 46 s each on 16 vCPUs (AMD EPYC).", "rev-vdW-DF2 force constants of an adsorbate by finite differences in the DFT code, 5 runs (140 atoms): 852 to 2,410 s each on 16 vCPUs (AMD EPYC, Intel Xeon)."]}